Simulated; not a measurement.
{"formula": "KSc5S8", "space_group": "C2/m", "property": "relaxed structure and formation energy", "method": {"name": "r²SCAN", "program": "dft", "known_error": "On compounds other than oxides and halides in our tests, it missed measured formation enthalpies by 0.06 eV per atom and volumes by 1.6% on average. Its competing phases and elements may have used any of our builds. Put on one zero, their energies agreed within 0.13 meV per atom in nine of ten, but about one magnetic run in fifty ended in another state."}, "notes": ["A learned potential took the relaxation's first steps, and DFT finished it. No distortion of lower symmetry was looked for, except any that an order of spins or orbitals brings, so the crystal may be unstable against one.", "The hull is built from a list of measured and predicted phases of these elements, in the same method. Most of those were relaxed by a learned potential and then loosely by DFT, which in a few left the potential's cell as it was.", "In our tests the cohesive energies of 22 transition metals missed by 0.4 eV per atom on average, and a compound carries its elements' errors in proportion.", "A label such as Sc1 counts that element's sites, in the structure's order.", "The formation energy is relative to bcc K, hcp Sc (ferromagnetic in r²SCAN, unlike the real metal; the moments lower that metal by about 40 meV per Sc atom) and orthorhombic S₈.", "Our list of phases has no other structure of this formula, so none was compared.", "The gap in r²SCAN is typically 20 to 30% too narrow, by our tests."], "values": {"formation_energy_eV_per_atom": -2.15, "energy_above_hull_meV_per_atom": 13, "cohesive_energy_eV_per_atom": 5.34, "band_gap_eV": 1.89, "gap_is_direct": false, "least_direct_gap_eV": 2.05, "density_g_per_cm3": 2.73, "volume_Å3_per_atom": 22.6, "magnetic_order": "none", "dimensions_of_bonding": 3, "is_polar": false, "nearest_neighbours_Å": {"Sc–S": 2.51, "K–S": 3.43}, "neighbours": {"K": "10 S (4 at 3.43, 4 at 3.75 and 2 at 3.89 Å) and 2 K at 3.73 Å", "Sc1 and Sc3": "6 S at 2.51 to 2.71 Å [ScS₆ octahedron, angles 82 to 96°]", "Sc2": "6 S (2 at 2.51, 2 at 2.57 and 2 at 2.73 Å) [ScS₆ octahedron, angles 82 to 102°]", "S1": "4 Sc (2 at 2.55, 1 at 2.57 and 1 at 2.60 Å) and 1 K at 3.89 Å", "S2": "5 Sc (1 at 2.57, 2 at 2.71 and 2 at 2.73 Å)", "S3": "3 Sc (2 at 2.51 and 1 at 2.52 Å) and 2 K at 3.75 Å", "S4": "3 Sc (2 at 2.51 and 1 at 2.60 Å) and 2 K at 3.43 Å"}, "shortest_distances_of_other_pairs_Å": {"Sc–Sc": 3.41}, "lowest_mixture_of_other_formulas": [{"formula": "KSc3S5", "space_group": "Pnma", "share_of_atoms": 0.643, "formation_energy_eV_per_atom": -2.144, "structure_is_by_analogy": true}, {"formula": "Sc2S3", "space_group": "Fddd", "share_of_atoms": 0.357, "formation_energy_eV_per_atom": -2.197, "structure_is_from": "the Materials Project"}], "energy_above_that_mixture_meV_per_atom": 13}, "structure": {"cell": {"a": 19.142, "b": 3.733, "c": 9.166, "beta": 104.95}, "sites": [["K", "2a", 0, 0, 0], ["Sc", "2d", 0, 0.5, 0.5], ["Sc", "4i", 0.1555, 0, 0.4562], ["Sc", "4i", 0.2042, 0, 0.8414], ["S", "4i", 0.0784, 0, 0.6481], ["S", "4i", 0.2674, 0, 0.3503], ["S", "4i", 0.3313, 0, 0.0094], ["S", "4i", 0.4188, 0, 0.6883]], "relaxed_in": "r²SCAN", "before_relaxation": {"source": "a calculated one from the Alexandria database", "space_group": "C2/m", "cell": {"a": 19.188, "b": 3.739, "c": 9.211, "beta": 104.99}, "sites": [["K", "2a", 0, 0, 0], ["Sc", "2d", 0, 0.5, 0.5], ["Sc", "4i", 0.1556, 0, 0.4575], ["Sc", "4i", 0.2045, 0, 0.8415], ["S", "4i", 0.0784, 0, 0.6487], ["S", "4i", 0.2672, 0, 0.3501], ["S", "4i", 0.3314, 0, 0.0099], ["S", "4i", 0.4187, 0, 0.6876]]}}, "notes_on_the_results": {"notes": ["Through its 6 S, Sc1 shares edges with 6 Sc, and corners with 4 Sc (Sc–S–Sc 133°). Through its 6 S, Sc2 shares a face with 1 Sc, edges with 6 Sc, and corners with 4 Sc (Sc–S–Sc 125 to 137°). Through its 6 S, Sc3 shares a face with 1 Sc, edges with 4 Sc, and corners with 6 Sc (Sc–S–Sc 125 to 137°). That count leaves out K.", "The relaxed crystal is itself among the listed phases, one from Alexandria.", "No moments survive from a start with parallel spins.", "The band gap is indirect, from Γ to the zone-boundary point k = (1, 0, 0). The least direct gap lies at a point near k = (0.2, 0, 0.01). Here k is in the reciprocal axes of the conventional cell."]}, "run_times": {"relaxation_and_ground_state": ["The learned potential PET-MAD, first guess at the structure, which DFT may not use (14 atoms): 11 s on 4 vCPUs (Intel Xeon).", "r²SCAN single point (14 atoms, 36 k-points, spin-polarised): 25 s on 4 vCPUs (Intel Xeon).", "r²SCAN single point (14 atoms, 144 k-points): 13 s on 16 vCPUs (Intel Xeon).", "r²SCAN relaxation (14 atoms, 36 k-points, 4 steps): 8 s on 16 vCPUs (Intel Xeon).", "r²SCAN single point with band energies (14 atoms, 36 k-points, bands at 60 k-points): 7 s on 16 vCPUs (Intel Xeon).", "r²SCAN single point with band energies, 2 runs (14 atoms, 36 k-points): 12 s (bands at 11 k-points) and 16 s (bands at 18 k-points) on 4 vCPUs (Intel Xeon).", "Together these used 12 vCPU-minutes."]}}